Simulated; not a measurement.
{"formula": "CaMnO(AsO4)", "space_group": "P2_12_12_1", "property": "band gap", "method": {"name": "HSE06, without phonons or spin–orbit coupling", "program": "dft", "known_error": "In our tests on 44 magnetic insulators of 3d metals, HSE06 missed the measured gap, mostly an edge of absorption, by 0.7 eV on average, and was usually too wide."}, "notes": ["The least direct gap is taken within one spin.", "Excitations within a partly filled d shell can absorb light far below this gap.", "Coordinates of k are in the reciprocal axes of the conventional cell.", "The remaining notes are on the crystal's structure and ground state.", "r²SCAN+U can choose the wrong magnetic order, or give one to a crystal that really has none."], "caution": "The crystal's structure or ground state is in some doubt; see the notes after the results.", "structure": {"cell": {"a": 5.857, "b": 7.59, "c": 8.95}, "sites": [["Ca", "4a", 0.0203, 0.1574, 0.1651], ["Mn", "4a", 0.2497, 0.254, 0.504], ["As", "4a", 0.0203, 0.6028, 0.6931], ["O", "4a", 0.0054, 0.1346, 0.4206], ["O", "4a", 0.0092, 0.9245, 0.9223], ["O", "4a", 0.0942, 0.7671, 0.5774], ["O", "4a", 0.2339, 0.1311, 0.7193], ["O", "4a", 0.2453, 0.5814, 0.8107]], "relaxed_in": "r²SCAN+U (U = 1.7 eV on Mn)", "starting_structure": "a calculated one from the Materials Project"}, "values": {"band_gap_eV": 3.01, "gap_type": "indirect", "valence_top_at": "Γ", "conduction_bottom_at": "zone-boundary point k = (0.5, 0, 0.5)", "least_direct_gap_eV": 3.12, "least_direct_gap_at": "zone-boundary point k = (0.5, 0, 0.5)", "sizes_of_the_largest_moments_within_atomic_spheres_μB": {"Mn": 3.28}}, "ground_state": {"method": "r²SCAN+U", "program": "dft", "energy_above_hull_meV_per_atom": 24, "band_gap_eV": 1.55, "magnetic_order": "ferromagnetic"}, "notes_on_the_results": {"notes": ["Both edges belong to the majority spin.", "The remaining notes are on the crystal's structure and ground state.", "The crystal lies 24 meV per atom above another structure of this formula, one from our own calculations in space group C2/c.", "The gap depends on the magnetic order: on the k-points of the final runs in r²SCAN+U, an order with opposed spins at +0.5 meV per Mn has a gap about 0.3 eV wider than the given order's."]}, "run_times": {"this_property": ["HSE06 single point with band energies (32 atoms, 24 k-points, bands at 5 k-points, spin-polarised): 99 s on 16 vCPUs (AMD EPYC)."]}}